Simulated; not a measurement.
{"material": "C2/m Pt₃Si(110) on P6₃/mmc Ti₂AlN(0001)", "family": "joints between two conductors", "design": {"substrate": "Ti2AlN", "film": "Pt3Si", "fit": 1}, "method": "One abrupt interface between two stoichiometric slabs in vacuum, at 0 K, with the film strained to the substrate. Indices are on the axes of each space group's standard setting. Each crystal was relaxed beforehand in r²SCAN+rVV10 in VASP. The learned potential PET-MAD ranked its faces and endings, and with D3 chose the arrangement, and but for magnetic metals and some other magnets set the film's thinning and inner displacements and each slab's far face, which DFT holds as they are. r²SCAN+rVV10 in our DFT code (PAW, 480 eV, dipole correction) relaxed up to 6 Å on each side of the interface, and the same atoms of each slab alone, for up to three pairs of endings. The values are those of the pair with the highest work of separation less the cost of its two cuts, which is the potential's less what the bare slabs gain in DFT.", "check_against_measurements": {"summary": "The works were compared with published values for 30 pairs. The 6 pairs of solid elements, whose values rest on estimated surface energies, were 0.27 J/m² off (root mean square), but the 24 of a metal on a carbide, nitride or boride, mostly measured as liquid drops and then raised by 28% (the median by which the solid metals' calculated surface energies exceed their liquids' measured surface tensions), were 1.3 J/m² too high on average, and their differences hardly beat predicting none (1.15 against 1.26 J/m²). The work functions of 41 faces, nearly all of elements, were 0.31 eV off, and 0.11 eV too low on average. Works between other compounds, and the distance, are unchecked. About a fifth of the library was added after this comparison: most of its magnets, ordered alloys and semimetals, every crystal of over 24 atoms, and those with Pr, Nd or a noble gas.", "properties": {"work of separation": {"bar": "missed, with an error in a change of 1.18 J/m², against a bar of 0.45 and 1.44 for predicting no change", "least_change_taken_as_resolved": "1.45 J/m²"}, "contact potential": {"bar": "missed, with an error in a change of 0.41 eV, against a bar of 0.30 and 0.82 for predicting no change", "least_change_taken_as_resolved": "0.45 eV"}}}, "warnings": ["Nothing tests how far the two crystals would react in time, or whether this interface could be grown. Other faces, endings or oxygen contents can give very different values."], "substrate": {"formula": "Ti2AlN", "space_group": "P6_3/mmc", "lattice_lengths_A": [2.975, 2.975, 13.605], "face": "(0001)", "cells_in_the_ending": 1, "outer_planes_before_relaxing": "Ti, N at 1.2 Å, Ti at 2.3 Å", "on_the_relaxed_bare_face": "each element's outermost atom lies at a depth of 0.0 Å for Ti, 1.1 Å for N and 4.5 Å for Al", "bare_work_function_eV": 4.87}, "film": {"formula": "Pt3Si", "space_group": "C2/m", "lattice_lengths_A": [7.682, 7.844, 5.382], "face": "(110)", "cells_in_the_ending": 1, "outer_planes_before_relaxing": "Pt₂Si, Pt at 0.5 Å, Pt at 2.1 Å, Pt₂Si at 2.6 Å", "on_the_relaxed_bare_face": "each element's outermost atom lies at a depth of 0.0 Å for Si and 0.0 Å for Pt", "note": "The lattice lengths are the unstrained crystal's, and the bare levels the strained film's.", "bare_work_function_eV": 5.52}, "fit": "4 cells of Pt₃Si(110) on 13 of Ti₂AlN(0001), with [1-12] along [7-5-20], in 99.7 Å² and 200 atoms; the film is strained by −0.2% and −3.8% in the plane and +2.4% along its normal", "values": {"work_of_separation_J_per_m2": 5.41, "shortest_distance_across_A": 2.46, "contact_potential_eV": 0.65}, "standard_errors": {"work_of_separation_J_per_m2": 0.07, "contact_potential_eV": 0.02, "shortest_distance_across_A": 0.01}, "definitions": {"work_of_separation_J_per_m2": "The energy to part the interface into two relaxed slabs, with the film still strained.", "shortest_distance_across_A": "The shortest distance between an atom of the substrate and one of the film.", "contact_potential_eV": "The film's work function less the substrate's, on the bare faces that join.", "standard_errors": "Rough allowances for tied endings, a field in a slab, charge in r²SCAN's bands or a semimetal's gap on the k-mesh. They aren't statistical, and leave out the method's own error."}, "search": ["the learned potential PET-MAD, with D3's dispersion, relaxed 128 placings of 4 pairs of endings, and has a work of separation of 5.85 J/m² for this one", "Ti₂AlN ends, before relaxing and in one cell of its face, in Ti, N at 1.2 Å, Ti at 2.3 Å", "Pt₃Si ends, before relaxing and in one cell of its face, in Pt₂Si, Pt at 0.5 Å, Pt at 2.1 Å, Pt₂Si at 2.6 Å"], "other_endings": ["in the same DFT with Pt₃Si ending in Pt, Pt₂Si at 0.4 Å, Pt₂Si at 2.4 Å, Pt at 2.9 Å, which ranks 0.08 J/m² behind: contact potential +0.69 eV and work of separation 5.27 J/m², with a bare work function of 5.56 eV for Pt₃Si and Pt–Ti nearest across (its joined cell's furthest atom, of Pt, moved 0.63 Å)", "another pair of endings ties with the first, in this ranking or in the potential's alone, so its values could have come first"], "bonding": "shortest distance across 2.46 Å (Pt–Ti, the film's atom first); contacts within 1.17 times their covalent radii and 0.7 Å of both atoms' shortest: Pt–Ti 36.1 per nm² at 2.46–3.11 Å, Si–Ti 7.0 per nm² at 2.59–3.00 Å", "structure": {"cell_A": [[-2.975, 10.306, 0.0], [-7.438, -7.73, 0.0], [0.0, 0.0, 38.4]], "symbols": "Al Ti N Ti Al Ti N Ti Al Ti N Ti Al Ti N Ti Al Ti N Ti Al Ti N Ti Al Ti N Ti Al Ti N Ti Al Ti N Ti Al Ti N Ti Al Ti N Ti Al Ti N Ti Al Ti N Ti Al Ti N Ti Al Ti N Ti Al Ti N Ti Al Ti N Ti Al Ti N Ti Al Ti N Ti Al Ti N Ti Al Ti N Ti Al Ti N Ti Al Ti N Ti Al Ti N Ti Al Ti N Ti Al Ti N Ti Si Pt Pt Pt Pt Pt Pt Si Si Pt Pt Pt Pt Pt Pt Si Si Pt Pt Pt Pt Pt Pt Si Si Pt Pt Pt Pt Pt Pt Si Si Pt Pt Pt Pt Pt Pt Si Si Pt Pt Pt Pt Pt Pt Si Si Pt Pt Pt Pt Pt Pt Si Si Pt Pt Pt Pt Pt Pt Si Si Pt Pt Pt Pt Pt Pt Si Si Pt Pt Pt Pt Pt Pt Si Si Pt Pt Pt Pt Pt Pt Si Si Pt Pt Pt Pt Pt Pt Si", "substrate_atoms": 104, "positions_from_the_learned_potential_A": [[-5.95, -3.44, 6.54], [-4.46, -4.3, 8.77], [-5.95, -5.15, 9.94], [-5.95, -3.44, 11.1], [-4.46, -4.29, 13.31], [-5.96, -3.43, 15.53], [-5.93, -5.18, 16.67], [-4.49, -4.26, 17.88], [-7.44, -0.86, 6.54], [-5.95, -1.72, 8.77], [-7.44, -2.58, 9.94], [-7.44, -0.86, 11.1], [-5.95, -1.72, 13.31], [-7.46, -0.85, 15.54], [-7.44, -2.56, 16.73], [-5.95, -1.65, 17.82], [-8.92, 1.71, 6.54], [-7.44, 0.86, 8.77], [-8.93, 0.0, 9.94], [-8.93, 1.72, 11.1], [-7.44, 0.86, 13.31], [-8.93, 1.7, 15.53], [-8.93, -0.01, 16.73], [-7.46, 0.95, 17.84], [-4.46, -0.86, 6.54], [-2.98, -1.72, 8.77], [-4.46, -2.58, 9.94], [-4.46, -0.86, 11.1], [-2.98, -1.72, 13.31], [-4.48, -0.85, 15.48], [-4.49, -2.57, 16.66], [-3.01, -1.71, 17.76], [-5.95, 1.71, 6.54], [-4.46, 0.86, 8.77], [-5.95, 0.0, 9.94], [-5.95, 1.72, 11.1], [-4.46, 0.86, 13.31], [-5.95, 1.74, 15.51], [-5.97, 0.04, 16.66], [-4.44, 0.87, 17.74], [-7.44, 4.29, 6.54], [-5.95, 3.43, 8.77], [-7.44, 2.58, 9.94], [-7.44, 4.29, 11.1], [-5.95, 3.44, 13.31], [-7.44, 4.29, 15.54], [-7.43, 2.61, 16.68], [-5.91, 3.43, 17.88], [-2.97, 1.71, 6.54], [-1.49, 0.86, 8.77], [-2.98, 0.0, 9.94], [-2.98, 1.72, 11.1], [-1.49, 0.86, 13.31], [-2.95, 1.72, 15.49], [-2.97, -0.01, 16.62], [-1.48, 0.82, 17.76], [-4.46, 4.29, 6.54], [-2.98, 3.43, 8.77], [-4.46, 2.58, 9.94], [-4.46, 4.29, 11.1], [-2.98, 3.44, 13.31], [-4.45, 4.29, 15.53], [-4.45, 2.59, 16.65], [-2.93, 3.39, 17.84], [-5.95, 6.87, 6.54], [-4.46, 6.01, 8.77], [-5.95, 5.15, 9.94], [-5.95, 6.87, 11.1], [-4.46, 6.01, 13.31], [-5.97, 6.85, 15.51], [-5.98, 5.14, 16.66], [-4.51, 5.94, 17.82], [-7.44, -6.01, 6.54], [-8.93, 3.43, 8.77], [-0.0, 0.0, 9.94], [-7.44, -6.01, 11.1], [-8.93, 3.44, 13.31], [-7.41, -6.03, 15.52], [-2.97, 10.28, 16.66], [-8.95, 3.4, 17.92], [-1.49, 4.29, 6.54], [-7.44, -4.3, 8.77], [-1.49, 2.58, 9.94], [-1.49, 4.29, 11.1], [-7.44, -4.29, 13.31], [-1.47, 4.3, 15.54], [-1.45, 2.56, 16.67], [-7.37, -4.31, 17.84], [-2.97, 6.87, 6.54], [-8.93, -1.72, 8.77], [-2.98, 5.15, 9.94], [-2.98, 6.87, 11.1], [-8.93, -1.72, 13.31], [-2.97, 6.85, 15.54], [-2.96, 5.14, 16.73], [-8.93, -1.72, 17.91], [-1.49, -0.86, 6.54], [-2.98, 8.59, 8.77], [-4.46, 7.73, 9.94], [-1.49, -0.86, 11.1], [-2.98, 8.59, 13.31], [-1.49, -0.88, 15.48], [-4.5, 7.69, 16.66], [-3.04, 8.55, 17.81], [-2.2, 3.27, 31.86], [-3.79, 1.62, 31.86], [-6.61, 1.64, 31.69], [-7.38, -5.06, 31.6], [-1.4, 4.29, 29.69], [-3.72, 2.79, 29.29], [-1.29, 1.59, 29.19], [-6.55, -3.96, 29.6], [-4.99, 2.45, 27.29], [-2.91, 4.65, 27.27], [-7.92, -4.26, 27.22], [-2.71, 1.9, 26.78], [-4.45, 3.37, 25.1], [-1.46, 0.53, 24.7], [-8.02, -3.29, 24.67], [-2.19, 2.78, 24.55], [-6.59, -3.77, 22.72], [-0.73, 2.36, 22.14], [-3.51, 2.4, 22.55], [-2.12, 4.73, 22.39], [-2.64, 1.59, 19.94], [-1.19, 3.93, 19.9], [-3.85, 4.04, 20.16], [-5.11, 1.97, 20.0], [-7.4, 4.56, 31.86], [-8.99, 2.91, 31.86], [-1.4, 0.35, 31.69], [-5.15, 3.96, 31.6], [-6.61, 5.58, 29.69], [-8.93, 4.08, 29.29], [-6.49, 2.88, 29.19], [-4.32, 5.06, 29.6], [-7.22, -6.57, 27.29], [-5.14, -4.37, 27.27], [-5.69, 4.75, 27.22], [-7.92, 3.19, 26.78], [-6.68, -5.65, 25.1], [-6.68, 1.79, 24.63], [-5.76, 5.77, 24.61], [-7.36, 4.09, 24.61], [-4.33, 5.41, 22.59], [-5.91, 3.73, 22.54], [-8.68, 3.81, 22.59], [-4.34, -4.14, 22.24], [-7.3, 2.78, 20.19], [-6.13, 5.25, 19.95], [-5.89, -5.34, 20.04], [-7.66, -6.85, 20.12], [-3.68, 8.42, 31.86], [-5.27, 6.78, 31.86], [-5.12, -3.51, 31.69], [-8.87, 0.09, 31.6], [-2.89, 9.45, 29.69], [-5.21, 7.94, 29.29], [-2.77, 6.75, 29.19], [-8.04, 1.19, 29.6], [-3.5, -2.71, 27.29], [-1.42, -0.5, 27.27], [-9.41, 0.89, 27.22], [-4.2, 7.05, 26.78], [-2.96, -1.78, 25.1], [-3.0, 5.73, 24.73], [-9.44, 1.9, 24.64], [-3.68, 8.01, 24.6], [-8.0, 1.57, 22.55], [-9.58, -0.16, 22.58], [-4.95, 7.65, 22.41], [-0.5, -0.33, 22.25], [-3.65, 6.81, 20.01], [-9.4, 1.24, 20.05], [-1.76, -1.05, 19.89], [-3.61, -2.76, 20.33], [-5.92, -0.59, 31.86], [-7.5, -2.24, 31.86], [-2.89, 5.5, 31.69], [-3.66, -1.2, 31.6], [-5.12, 0.43, 29.69], [-7.44, -1.07, 29.29], [-5.01, -2.27, 29.19], [-2.83, -0.1, 29.6], [-8.71, -1.42, 27.29], [-6.63, 0.79, 27.27], [-4.2, -0.4, 27.22], [-6.43, -1.96, 26.78], [-8.17, -0.49, 25.1], [-5.22, -3.31, 24.72], [-4.24, 0.62, 24.63], [-5.89, -1.0, 24.62], [-2.74, 0.2, 22.64], [-4.4, -1.41, 22.6], [-7.17, -1.49, 22.55], [-5.8, 0.94, 22.05], [-6.06, -2.76, 20.09], [-4.46, -0.53, 19.91], [-7.13, -0.32, 19.94], [-8.94, -1.56, 20.63]], "relaxed_positions_A": [[-5.95, -3.44, 6.54], [-4.46, -4.3, 8.77], [-5.95, -5.15, 9.94], [-5.95, -3.44, 11.1], [-4.46, -4.29, 13.31], [-5.96, -3.43, 15.56], [-5.92, -5.18, 16.7], [-4.49, -4.25, 17.9], [-7.44, -0.86, 6.54], [-5.95, -1.72, 8.77], [-7.44, -2.58, 9.94], [-7.44, -0.86, 11.1], [-5.95, -1.72, 13.31], [-7.45, -0.85, 15.56], [-7.44, -2.57, 16.75], [-5.95, -1.65, 17.86], [-8.92, 1.71, 6.54], [-7.44, 0.86, 8.77], [-8.93, 0.0, 9.94], [-8.93, 1.72, 11.1], [-7.44, 0.86, 13.31], [-8.92, 1.71, 15.56], [-8.92, 0.0, 16.75], [-7.45, 0.95, 17.88], [-4.46, -0.86, 6.54], [-2.98, -1.72, 8.77], [-4.46, -2.58, 9.94], [-4.46, -0.86, 11.1], [-2.98, -1.72, 13.31], [-4.48, -0.85, 15.51], [-4.49, -2.57, 16.68], [-3.0, -1.71, 17.78], [-5.95, 1.71, 6.54], [-4.46, 0.86, 8.77], [-5.95, 0.0, 9.94], [-5.95, 1.72, 11.1], [-4.46, 0.86, 13.31], [-5.95, 1.74, 15.52], [-5.97, 0.05, 16.69], [-4.43, 0.88, 17.75], [-7.44, 4.29, 6.54], [-5.95, 3.43, 8.77], [-7.44, 2.58, 9.94], [-7.44, 4.29, 11.1], [-5.95, 3.44, 13.31], [-7.44, 4.29, 15.57], [-7.43, 2.61, 16.72], [-5.9, 3.43, 17.9], [-2.97, 1.71, 6.54], [-1.49, 0.86, 8.77], [-2.98, 0.0, 9.94], [-2.98, 1.72, 11.1], [-1.49, 0.86, 13.31], [-2.95, 1.73, 15.51], [-2.97, -0.02, 16.65], [-1.48, 0.82, 17.77], [-4.46, 4.29, 6.54], [-2.98, 3.43, 8.77], [-4.46, 2.58, 9.94], [-4.46, 4.29, 11.1], [-2.98, 3.44, 13.31], [-4.44, 4.3, 15.55], [-4.44, 2.6, 16.67], [-2.92, 3.4, 17.87], [-5.95, 6.87, 6.54], [-4.46, 6.01, 8.77], [-5.95, 5.15, 9.94], [-5.95, 6.87, 11.1], [-4.46, 6.01, 13.31], [-5.96, 6.86, 15.53], [-5.98, 5.15, 16.69], [-4.5, 5.94, 17.86], [-7.44, -6.01, 6.54], [-8.93, 3.43, 8.77], [-0.0, 0.0, 9.94], [-7.44, -6.01, 11.1], [-8.93, 3.44, 13.31], [-7.42, -6.02, 15.53], [-2.96, 10.28, 16.68], [-8.95, 3.39, 17.94], [-1.49, 4.29, 6.54], [-7.44, -4.3, 8.77], [-1.49, 2.58, 9.94], [-1.49, 4.29, 11.1], [-7.44, -4.29, 13.31], [-1.47, 4.31, 15.56], [-1.44, 2.57, 16.69], [-7.37, -4.32, 17.87], [-2.97, 6.87, 6.54], [-8.93, -1.72, 8.77], [-2.98, 5.15, 9.94], [-2.98, 6.87, 11.1], [-8.93, -1.72, 13.31], [-2.97, 6.85, 15.56], [-2.96, 5.15, 16.75], [-8.92, -1.72, 17.95], [-1.49, -0.86, 6.54], [-2.98, 8.59, 8.77], [-4.46, 7.73, 9.94], [-1.49, -0.86, 11.1], [-2.98, 8.59, 13.31], [-1.48, -0.88, 15.5], [-4.49, 7.69, 16.69], [-3.03, 8.55, 17.85], [-2.22, 3.3, 31.92], [-3.81, 1.65, 31.93], [-6.63, 1.67, 31.76], [-7.4, -5.03, 31.67], [-1.42, 4.32, 29.75], [-3.75, 2.82, 29.36], [-1.31, 1.62, 29.26], [-6.57, -3.93, 29.67], [-5.01, 2.48, 27.36], [-2.93, 4.68, 27.34], [-7.94, -4.24, 27.29], [-2.73, 1.93, 26.85], [-4.47, 3.4, 25.17], [-1.47, 0.55, 24.78], [-8.04, -3.27, 24.74], [-2.22, 2.8, 24.62], [-6.63, -3.8, 22.82], [-0.78, 2.33, 22.18], [-3.52, 2.42, 22.57], [-2.13, 4.73, 22.44], [-2.66, 1.59, 19.95], [-1.19, 3.9, 19.94], [-3.88, 4.0, 20.15], [-5.16, 1.93, 20.0], [-7.42, 4.59, 31.92], [-9.01, 2.94, 31.93], [-1.42, 0.38, 31.76], [-5.17, 3.98, 31.67], [-6.63, 5.61, 29.75], [-8.95, 4.11, 29.36], [-6.51, 2.91, 29.26], [-4.34, 5.08, 29.67], [-7.24, -6.54, 27.36], [-5.16, -4.34, 27.34], [-5.71, 4.78, 27.29], [-7.94, 3.22, 26.85], [-6.7, -5.62, 25.17], [-6.68, 1.8, 24.71], [-5.78, 5.8, 24.67], [-7.38, 4.11, 24.68], [-4.35, 5.4, 22.71], [-5.95, 3.73, 22.62], [-8.71, 3.82, 22.64], [-4.38, -4.13, 22.27], [-7.33, 2.79, 20.25], [-6.13, 5.24, 20.0], [-5.87, -5.32, 20.07], [-7.68, -6.81, 20.15], [-3.7, 8.45, 31.92], [-5.29, 6.81, 31.93], [-5.14, -3.48, 31.76], [-8.89, 0.12, 31.67], [-2.91, 9.48, 29.75], [-5.23, 7.97, 29.36], [-2.79, 6.77, 29.26], [-8.06, 1.22, 29.67], [-3.52, -2.68, 27.36], [-1.44, -0.47, 27.34], [-9.43, 0.92, 27.29], [-4.22, 7.08, 26.85], [-2.98, -1.75, 25.17], [-3.01, 5.75, 24.8], [-9.46, 1.92, 24.69], [-3.71, 8.04, 24.66], [-8.0, 1.57, 22.64], [-9.59, -0.17, 22.62], [-4.96, 7.63, 22.43], [-0.53, -0.35, 22.31], [-3.63, 6.82, 20.03], [-9.44, 1.28, 20.07], [-1.75, -1.05, 19.91], [-3.62, -2.77, 20.36], [-5.94, -0.57, 31.92], [-7.53, -2.21, 31.93], [-2.91, 5.53, 31.76], [-3.68, -1.17, 31.67], [-5.14, 0.46, 29.75], [-7.46, -1.05, 29.36], [-5.03, -2.24, 29.26], [-2.85, -0.07, 29.67], [-8.73, -1.39, 27.36], [-6.65, 0.81, 27.34], [-4.22, -0.37, 27.29], [-6.45, -1.94, 26.85], [-8.19, -0.46, 25.17], [-5.22, -3.29, 24.78], [-4.25, 0.64, 24.68], [-5.91, -0.99, 24.7], [-2.76, 0.21, 22.73], [-4.42, -1.41, 22.65], [-7.17, -1.5, 22.59], [-5.8, 0.95, 22.11], [-6.07, -2.74, 20.1], [-4.48, -0.53, 19.94], [-7.16, -0.3, 19.99], [-8.94, -1.59, 20.66]], "largest_force_eV_per_A": 0.013}, "run_times": ["structure search with the learned potential PET-MAD and D3 (200 atoms): 614 s on 16 vCPUs (AMD EPYC).", "r²SCAN+rVV10 relaxation of a slab in our DFT code, 5 runs (96 to 200 atoms): 100 to 638 s each on 16 vCPUs (AMD EPYC, Intel Xeon).", "r²SCAN+rVV10 single point of a slab in our DFT code, 2 runs (200 atoms): 298 to 321 s each on 60 vCPUs (Intel Xeon).", "r²SCAN+rVV10 single point of a slab in our DFT code, 3 runs (96 to 104 atoms): 99 to 278 s each on 16 vCPUs (AMD EPYC, Intel Xeon)."]}